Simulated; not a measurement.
{"formula": "La2Au4GaAl3", "space_group": "P-4m2", "property": "orbital make-up of the electronic states", "method": {"name": "r²SCAN, with Löwdin's projections of the states", "program": "our DFT code", "known_error": "In our tests on 61 crystals, our DFT code and VASP agreed within 0.05 eV on a centre and 1 point on a share nine times in ten, but another choice of orbitals often changes a share by 10 to 60% of itself, and typically moves a centre by 0.1 eV, or by 0.3 for an early metal's d and 0.7 for a metal's p."}, "notes": ["Our DFT code projects the states on free atoms' orbitals, made orthogonal by Löwdin's method, and our own script averages over energy, so counts and shares are approximate.", "A shell's centre is the mean energy of the middle 80% of its filled states, over all its element's atoms, and its marks are the means around their 10% and 90% points. Its count includes its share of the bonds, so a formally empty shell has one too.", "Energies are from the Fermi level, and states are counted down to −12 eV, or −17 for La 5d, Ga 4s, Ga 4p and Al 3p. A shell may have gaps between its marks, so its centre is a mean and needn't be a level. Weight in a distant band can pull a mark far out, and the centre too.", "Densities of states are of both spins, and are converged to about 5%, except beside narrow peaks and in dips. Those at the Fermi level are averaged over about 0.1 eV, so beside a steep edge they take in its tail.", "The rest of the states lies in shells that aren't named, such as most elements' outer s, or in no orbital, as between the atoms. Most metals' empty p shells aren't projected on, so their neighbours' counts and shares take in part of that weight.", "The d shell of La is wide enough to take in part of the neighbours' states, so its weight in the filled states and at the Fermi level can be too high.", "The f shell of La is empty in the free atom, so its count is mixed in from other states, and its weight in the filled states and at the Fermi level depends much on the projection.", "These states are calculated without spin–orbit coupling, which would split Au 5d."], "structure": {"cell": {"a": 4.463, "c": 10.442}, "sites": [["La", "2g", 0, 0.5, 0.2521], ["Au", "1a", 0, 0, 0], ["Au", "1b", 0.5, 0.5, 0], ["Au", "2g", 0, 0.5, 0.6306], ["Ga", "1c", 0.5, 0.5, 0.5], ["Al", "1d", 0, 0, 0.5], ["Al", "2g", 0, 0.5, 0.8727]], "relaxed_in": "r²SCAN", "starting_structure": "a calculated one from the Alexandria database"}, "values": {"filled_shells": {"La 5d": {"electrons_per_atom": 2.2, "centre_eV": -2.31, "lower_mark_eV": -6.7, "upper_mark_eV": -0.2}, "La 4f": {"electrons_per_atom": 0.1, "centre_eV": -1.97, "lower_mark_eV": -5.7, "upper_mark_eV": -0.2}, "Au 5d": {"electrons_per_atom": 9.5, "centre_eV": -5.33, "lower_mark_eV": -6.4, "upper_mark_eV": -4.1}, "Ga 4s": {"electrons_per_atom": 1.2, "centre_eV": -6.57, "lower_mark_eV": -9.1, "upper_mark_eV": -2.2}, "Ga 4p": {"electrons_per_atom": 2.3, "centre_eV": -3.1, "lower_mark_eV": -7.0, "upper_mark_eV": -0.5}, "Al 3p": {"electrons_per_atom": 2.3, "centre_eV": -2.97, "lower_mark_eV": -6.8, "upper_mark_eV": -0.4}}, "states_at_the_fermi_level_per_eV_per_atom": 0.52, "mean_states_per_eV_per_atom_in_ranges_from_the_fermi_level": {"−1.5 to 0 eV": 0.53, "−0.3 to 0 eV": 0.52, "0 to 0.3 eV": 0.49, "0 to 1.5 eV": 0.37}, "shares_at_the_fermi_level_percent": {"La 5d": 40, "Al 3p": 29, "Au 5d": 8, "Ga 4p": 7, "La 4f": 4, "Ga 4s": 1, "the rest": 12}, "states_at_the_fermi_level_per_eV_per_atom_of_its_element": {"La 5d": 1.04, "La 4f": 0.097, "Au 5d": 0.11, "Ga 4s": 0.028, "Ga 4p": 0.35, "Al 3p": 0.52}}, "ground_state": {"method": "r²SCAN", "program": "our DFT code", "energy_above_hull_meV_per_atom": 8, "magnetic_order": "none"}, "notes_on_the_results": {"notes": ["Within 1.5 eV of the Fermi level the density of states, per eV and atom and averaged over about 0.1 eV, is highest (0.64) at −0.60 eV. It stays above half of that from −1.58 to +0.83 eV, which reaches beyond those 1.5 eV. Within 1.5 eV of the Fermi level it is lowest (0.31) at +1.30 eV."]}, "run_times": {"this_property": ["Our DFT code, r²SCAN single point with density of states (10 atoms, 256 k-points, 1,575-point k-mesh for the density of states): 33 s on 16 vCPUs (AMD EPYC)."]}}